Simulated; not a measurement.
{"material": "amorphous SiO₂/largely crystalline HfO₂ with an oxide layer of 50% Be and 50% P, at 3.6×10¹⁴ cations/cm²", "family": "thinner and thicker dipole layers between amorphous silica and largely crystalline hafnia", "design": {"dopant": "P", "codopant": "Be", "share": 50, "cations": 4}, "added_cations_1e14_per_cm2": {"Be": 1.81, "P": 1.81}, "method": "Learned potentials made this structure. NEP89 quenched the two films, and PET-MAD relaxed them, and then, with every mass set to 25 u, melted the middle of the stack at 5000 K, held it at 3200 K for 4.5 ps, cooled it to 1400 K in 9 ps and then to 100 K, and relaxed it. r²SCAN at 500 eV (PAW, Γ point, dipole correction) then relaxed it for up to 12 steps, towards 0.12 eV/Å. Atoms tagged 0 stayed where the potentials put them, and those tagged 2 moved as one body. The undoped stacks' and crystalline oxides' values were calculated beforehand in the DFT code, with the same PAW files. A threshold shift is the vacuum step of a blank, which is the same stack with a layer of HfO₂, less this stack's. In trials with P alone, at eight cations a cell, no chain of bonds joined the silica to the hafnia in 3 of 16 cells. The shift of such a cell is that of two separate faces with the oxide between them, and not of a bonded gate stack. The blank's layer has as many cations as this one. What HSE06 adds to the blank is taken from a blank with eight. No cell was tested for whether bonds still join the silica to the hafnia.", "check_against_measurements": "At this dose the method failed its check. With La, Al and Y, mean shifts from the blank were 0.165 V off, where predicting no shift gives 0.166, though the three came out in the measured order. From the stack with no layer, which wasn't the check's zero, they were 0.05 V off. The measured values were interpolated or scaled from other doses, and the other elements and quantities are unchecked at this one. No measured shift was compared for Be. No measured shift was compared for P.", "limits": "There is no silicon channel, gate metal or fixed charge, and the layer was put at the interface by hand. The potentials have no explicit long-range electrostatics. PET-MAD's energies favour large dipoles more than r²SCAN's do, so it probably exaggerates differences between layers. The slab's free faces can set its gap. The melt's height is fixed by an assumed volume for each oxide, which the added thickness mostly repeats.", "note": "This is one small glass. Its step scatters from glass to glass by 0.6 to 1.2 V, depending on the layer, so only the mean of many is a prediction. A state's shares are as the DFT code divides it among the atoms, and another division would give other shares.", "zero_of_the_shifts": "The blank only adds HfO₂ to HfO₂, which should shift nothing, yet its vacuum step lies 0.21 ± 0.05 V from that of the stack with no layer, for an unknown cause. So the zero of these shifts is unsure by about that much, and those from the blank were mostly more negative than the measured ones. This layer's mean shift is negative from the blank and positive from the stack with no layer, so the calculation doesn't show which way it moves a threshold.", "threshold_shift_of_all_cells_V": {"mean": -0.17, "standard_error": 0.089, "cells": 127, "mean_from_the_stack_with_no_layer": 0.041}, "r2SCAN": {"vacuum_step_hafnia_less_silica_eV": -1.073, "slab_gap_eV": 3.135, "highest_filled_state_shares": {"Si": 0.01, "O": 0.96, "Hf": 0.02, "Be": 0.01, "P": 0.01}, "lowest_empty_state_shares": {"Si": 0.52, "O": 0.47, "Hf": 0.0, "Be": 0.0, "P": 0.0}, "threshold_shift_V": -0.371, "largest_force_left_eV_per_angstrom": 0.906, "dopants": {"Be": {"effective_coordination_number": 2.69, "oxygen_bond_angstrom": 1.55, "share_of_its_oxygens_on_Si": 0.8, "share_of_its_oxygens_on_Hf": 0.0}, "P": {"effective_coordination_number": 3.86, "oxygen_bond_angstrom": 1.542, "share_of_its_oxygens_on_Si": 0.12, "share_of_its_oxygens_on_Hf": 0.62}}, "Si_O_Si_bridges": 42, "oxygens_on_one_Si": 11, "O_O_bonds": 0}, "structure_from_the_learned_potentials": {"cell_angstrom": [10.5, 10.5, 28.0], "elements": "Si O O O O O O Si O Si O O Si O Si Si O O O O O O O Si O Si Si Si O Si O O Si O Si O O O Si Si O O O O O O Si Si O O O O O O Si Si O O O O O Si Si O O O O Si O Si O Si Hf O O Hf O O Hf Hf Hf O O Hf O O Hf O O O O O O Hf Hf O O Hf O O O O O O O O Hf O O Hf O O Hf Hf O O Hf O O O O O O Hf O Hf O O O Hf O O O Hf Hf Hf Hf O O O O O Hf Hf Be O O O P Be O P O O O", "tags": "11101010101011101001100101010110001111101001011000011100110100110100000121111222111222112121221211121112111222122122121122212111121221212121222211111111111", "positions_angstrom": [[7.199, 4.379, 12.268], [1.041, 9.924, 9.836], [0.763, 4.803, 13.46], [4.388, 4.452, 6.229], [2.912, 7.885, 15.031], [7.135, 4.186, 6.162], [0.574, 1.423, 11.621], [8.097, 5.47, 6.538], [7.231, 2.794, 11.922], [2.338, 1.19, 5.973], [6.319, 1.236, 9.973], [5.652, 2.505, 7.606], [4.474, 8.114, 9.422], [7.262, 5.169, 10.783], [9.957, 5.074, 12.538], [0.326, 8.301, 8.598], [5.451, 9.996, 13.041], [5.387, 7.601, 8.207], [7.51, 8.94, 7.14], [8.703, 0.77, 10.962], [3.075, 5.675, 12.607], [2.685, 3.723, 7.941], [7.8, 0.941, 7.731], [0.734, 2.878, 11.002], [9.202, 10.196, 5.585], [7.646, 1.957, 10.62], [0.176, 9.542, 5.916], [2.264, 4.316, 12.951], [9.549, 5.746, 5.837], [2.65, 10.322, 9.923], [9.815, 6.656, 12.158], [5.148, 8.707, 5.945], [6.307, 1.23, 8.378], [0.181, 9.492, 7.53], [3.062, 7.031, 11.777], [6.014, 4.71, 13.282], [10.016, 7.879, 9.889], [3.712, 6.929, 10.264], [7.437, 4.631, 9.24], [5.132, 10.328, 6.201], [8.512, 4.759, 13.186], [1.743, 5.409, 6.001], [5.978, 4.854, 8.443], [2.098, 3.583, 11.518], [0.517, 6.892, 7.808], [3.137, 1.378, 9.652], [1.862, 7.637, 16.16], [0.481, 6.482, 6.234], [0.49, 7.967, 5.448], [2.345, 2.781, 5.516], [3.814, 0.568, 5.656], [5.398, 8.926, 10.49], [1.582, 7.692, 11.589], [10.07, 4.013, 11.289], [2.765, 4.144, 6.371], [6.256, 7.944, 6.876], [7.952, 3.08, 9.438], [2.105, 6.182, 17.012], [8.501, 5.274, 8.113], [3.263, 9.138, 8.94], [6.557, 0.323, 5.538], [7.849, 10.387, 6.469], [4.63, 9.403, 11.851], [9.972, 9.421, 11.99], [1.267, 0.123, 5.344], [0.877, 2.743, 9.392], [5.297, 0.058, 7.827], [2.272, 2.344, 8.687], [1.971, 1.234, 7.557], [5.749, 4.013, 7.052], [7.004, 6.656, 6.258], [10.484, 7.95, 11.491], [10.034, 2.213, 22.221], [1.785, 9.09, 17.027], [4.592, 4.384, 15.886], [0.732, 5.604, 18.506], [10.016, 1.035, 18.112], [3.636, 3.962, 22.648], [2.193, 7.46, 21.126], [4.784, 5.71, 22.214], [1.118, 2.277, 18.383], [4.027, 8.051, 12.597], [5.776, 6.224, 17.247], [10.032, 5.712, 22.229], [6.034, 5.711, 20.629], [6.076, 0.46, 22.595], [5.436, 1.91, 18.704], [1.922, 0.368, 18.968], [8.884, 7.463, 22.656], [8.16, 7.143, 15.777], [8.887, 0.469, 22.656], [4.66, 9.017, 16.821], [8.885, 3.961, 22.651], [4.782, 9.208, 22.219], [0.444, 9.451, 18.548], [0.783, 9.206, 20.644], [2.979, 3.322, 13.956], [8.503, 2.422, 17.616], [10.197, 3.716, 17.97], [0.827, 3.964, 22.594], [4.754, 3.815, 18.697], [2.266, 1.926, 16.866], [8.078, 1.546, 15.878], [3.311, 9.209, 20.832], [0.99, 7.539, 18.974], [0.239, 7.377, 15.735], [6.22, 5.386, 15.174], [8.563, 2.213, 20.832], [0.827, 0.462, 22.594], [7.449, 7.462, 21.122], [7.291, 1.176, 18.649], [3.635, 7.46, 22.646], [10.034, 9.212, 22.231], [4.049, 5.303, 17.716], [8.562, 9.214, 20.845], [3.308, 5.711, 20.831], [7.483, 5.612, 18.091], [0.79, 2.211, 20.638], [4.576, 0.078, 18.828], [7.167, 7.521, 18.997], [0.782, 5.715, 20.642], [3.314, 2.209, 20.837], [6.076, 3.967, 22.594], [4.288, 2.292, 15.021], [3.636, 0.458, 22.65], [5.349, 8.454, 18.603], [5.706, 7.184, 14.704], [6.55, 10.082, 15.368], [2.088, 4.138, 18.941], [7.45, 0.463, 21.128], [3.993, 7.131, 18.861], [8.561, 5.714, 20.841], [6.075, 7.457, 22.59], [3.359, 0.157, 17.098], [7.447, 3.964, 21.122], [4.819, 8.901, 14.724], [4.782, 2.21, 22.227], [7.588, 3.847, 19.009], [6.036, 2.217, 20.644], [7.579, 4.396, 16.483], [0.826, 7.463, 22.604], [6.036, 9.206, 20.637], [2.198, 3.96, 21.121], [2.199, 0.459, 21.123], [0.012, 0.173, 10.962], [9.437, 8.796, 17.309], [4.861, 1.71, 16.848], [3.263, 10.15, 11.401], [7.214, 0.816, 14.793], [8.785, 0.002, 12.356], [8.165, 0.462, 13.642], [9.388, 7.477, 16.529], [3.648, 0.342, 15.082], [9.458, 6.315, 17.658], [6.141, 1.881, 14.37]]}, "structure_after_r2SCAN": {"cell_angstrom": [10.5, 10.5, 28.0], "elements": "Si O O O O O O Si O Si O O Si O Si Si O O O O O O O Si O Si Si Si O Si O O Si O Si O O O Si Si O O O O O O Si Si O O O O O O Si Si O O O O O Si Si O O O O Si O Si O Si Hf O O Hf O O Hf Hf Hf O O Hf O O Hf O O O O O O Hf Hf O O Hf O O O O O O O O Hf O O Hf O O Hf Hf O O Hf O O O O O O Hf O Hf O O O Hf O O O Hf Hf Hf Hf O O O O O Hf Hf Be O O O P Be O P O O O", "tags": "11101010101011101001100101010110001111101001011000011100110100110100000121111222111222112121221211121112111222122122121122212111121221212121222211111111111", "positions_angstrom": [[7.239, 4.672, 12.225], [1.53, 10.427, 10.26], [0.881, 4.958, 13.558], [4.388, 4.452, 6.229], [3.887, 8.287, 15.211], [7.135, 4.186, 6.162], [0.406, 1.721, 12.008], [8.097, 5.47, 6.538], [6.971, 3.104, 11.897], [2.338, 1.19, 5.973], [6.26, 1.313, 9.968], [5.652, 2.505, 7.606], [4.642, 8.166, 9.504], [7.332, 5.405, 10.724], [10.128, 5.316, 12.574], [0.326, 8.301, 8.598], [6.103, 10.074, 12.975], [5.387, 7.601, 8.207], [7.51, 8.94, 7.14], [8.546, 1.06, 11.151], [3.185, 5.864, 12.696], [2.685, 3.723, 7.941], [7.8, 0.941, 7.731], [0.829, 3.048, 11.182], [9.202, 10.196, 5.585], [7.486, 2.123, 10.711], [0.176, 9.542, 5.916], [2.422, 4.496, 13.113], [9.549, 5.746, 5.837], [3.11, 10.58, 10.076], [10.077, 6.924, 12.269], [5.148, 8.707, 5.945], [6.307, 1.23, 8.378], [0.181, 9.492, 7.53], [3.32, 7.227, 11.888], [6.164, 5.185, 13.296], [10.412, 8.201, 10.071], [3.846, 7.008, 10.344], [7.425, 4.707, 9.248], [5.132, 10.328, 6.201], [8.632, 4.963, 13.086], [1.743, 5.409, 6.001], [5.978, 4.854, 8.443], [2.245, 3.597, 11.762], [0.517, 6.892, 7.808], [3.44, 1.591, 9.525], [2.792, 8.057, 16.3], [0.481, 6.482, 6.234], [0.49, 7.967, 5.448], [2.345, 2.781, 5.516], [3.814, 0.568, 5.656], [5.737, 8.883, 10.472], [1.887, 8.014, 11.827], [10.306, 4.326, 11.283], [2.765, 4.144, 6.371], [6.256, 7.944, 6.876], [7.898, 3.174, 9.494], [2.961, 6.635, 17.201], [8.501, 5.274, 8.113], [3.476, 9.27, 9.129], [6.557, 0.323, 5.538], [7.849, 10.387, 6.469], [5.143, 9.483, 11.874], [10.348, 9.751, 12.211], [1.267, 0.123, 5.344], [1.006, 2.709, 9.608], [5.297, 0.058, 7.827], [2.272, 2.344, 8.687], [1.971, 1.234, 7.557], [5.749, 4.013, 7.052], [7.004, 6.656, 6.258], [10.8, 8.262, 11.734], [11.244, 2.606, 22.25], [2.778, 9.452, 17.229], [5.104, 4.872, 16.135], [1.546, 6.021, 18.558], [11.106, 1.364, 18.262], [4.846, 4.355, 22.676], [3.403, 7.854, 21.155], [5.994, 6.103, 22.243], [2.192, 2.713, 18.454], [4.403, 8.198, 12.588], [6.471, 6.827, 17.518], [11.242, 6.105, 22.258], [7.244, 6.104, 20.658], [7.286, 0.853, 22.624], [6.546, 2.312, 18.777], [3.039, 0.831, 18.999], [10.094, 7.856, 22.685], [9.151, 7.893, 15.66], [10.097, 0.862, 22.685], [5.622, 9.428, 16.988], [10.095, 4.354, 22.68], [5.992, 9.601, 22.248], [1.4, 9.854, 18.634], [1.993, 9.599, 20.673], [3.262, 3.669, 14.193], [9.584, 2.606, 17.882], [11.177, 4.044, 18.091], [2.037, 4.357, 22.623], [5.834, 4.25, 18.834], [3.184, 2.409, 16.825], [8.648, 2.194, 16.176], [4.521, 9.602, 20.861], [1.5, 7.904, 19.025], [1.222, 7.875, 15.778], [6.647, 5.804, 15.137], [9.773, 2.607, 20.861], [2.037, 0.855, 22.623], [8.659, 7.856, 21.151], [8.408, 1.38, 18.898], [4.845, 7.853, 22.675], [11.244, 9.605, 22.26], [4.866, 5.714, 18.022], [9.772, 9.608, 20.874], [4.518, 6.104, 20.86], [8.29, 6.027, 18.009], [2.0, 2.604, 20.667], [5.71, 0.498, 18.977], [8.22, 7.887, 19.031], [1.992, 6.108, 20.671], [4.524, 2.602, 20.866], [7.286, 4.36, 22.623], [4.682, 2.797, 15.311], [4.846, 0.852, 22.679], [6.322, 8.748, 18.721], [6.565, 7.672, 14.777], [7.259, 10.712, 15.419], [3.118, 4.573, 18.957], [8.66, 0.857, 21.157], [4.701, 7.714, 19.123], [9.771, 6.107, 20.87], [7.285, 7.85, 22.619], [4.403, 0.523, 17.322], [8.657, 4.357, 21.151], [5.674, 9.389, 14.858], [5.992, 2.604, 22.256], [8.619, 4.193, 18.918], [7.246, 2.61, 20.673], [8.154, 5.228, 16.259], [2.036, 7.856, 22.633], [7.246, 9.6, 20.666], [3.408, 4.353, 21.15], [3.409, 0.853, 21.152], [0.725, 0.318, 11.458], [10.423, 9.254, 17.386], [5.638, 2.187, 17.06], [3.929, 10.496, 11.458], [7.82, 1.551, 14.975], [9.289, 0.838, 12.494], [8.816, 1.385, 13.838], [10.329, 7.98, 16.525], [4.474, 0.733, 15.27], [10.309, 6.667, 17.509], [6.673, 2.557, 14.665]]}, "run_times": ["melt and quench of 2 cells with the learned potential PET-MAD, 64 runs (155 atoms): 3,953 to 5,178 s each on 4 vCPUs (AMD EPYC).", "r²SCAN relaxation, 128 runs (155 atoms): 99 to 904 s each on 16 vCPUs (AMD EPYC, Intel Xeon).", "HSE06 single point, 3 runs (155 atoms): 358 to 512 s each on 16 vCPUs (AMD EPYC)."]}